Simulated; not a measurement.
{"material": "amorphous In₈₀Si₂₀ oxide", "family": "amorphous oxide semiconductors", "design": {"base": "In", "second": "Si", "second_percent": 20, "third": null, "third_percent": 0, "fourth": null, "fourth_percent": 0}, "nominal_atomic_percent": {"In": 30.77, "O": 61.54, "Si": 7.69}, "method": "One cell of this glass, which learned potentials quenched from the melt and DFT then relaxed. One cell's values scatter about the glass's. Springs kept the hot anions from pairing. So fast a quench leaves more disorder than a real glass has, and the composition may really crystallise or unmix. VASP then calculated the cells in r²SCAN+rVV10 at one k-point, without spin. A cell counts as relaxed if no force is over 0.15 eV/Å. A learned potential proposes how the ions follow a strain or a field, and directions in which it slides are pinned. That can leave one cell's modulus a fifth too high. The moduli are Voigt's averages, an upper bound. Neighbours are counted within 1.32 times the cation's usual distance to its three nearest anions, and their means are over the cations. The mean bond length averages each kind of bond's median. The formation energy is from the elements' crystals and molecules, whose runs had their own cutoff and k-meshes, with no correction. The electrons' responses are plain r²SCAN's. ε∞ is from our DFT code, by perturbation theory on a 3×3×3 mesh, with the cells as VASP had relaxed them. The ions' part of κ is VASP's, with Born charges from a finite field at one k-point. The spectrum is VASP's, of independent electrons on a 3×3×3 mesh, with the empty bands raised by HSE06's shift. Tauc's line is fitted where α is 30,000 to 200,000 per cm, and no gap is given where it ends well below the cells' lowest transitions. The index is at 633 nm, from our DFT code's ε∞, with that spectrum's dispersion.", "check_against_measurements": {"summary": "Against measurements on dense films and bulk glasses of oxides and oxynitrides, this method's mean error, and its root-mean-square error in a change, were: density 1% low and 5% (45 cases); Young's modulus 18% low and 21% (29 cases); index 1% high and 3% (34 cases); dielectric constant κ 3% low and 37% (76 cases); Tauc gap 13% low and 23% (31 cases, and 1 with no value). Over amorphous materials of all sorts, they were 1% high and 2% for 50 bond lengths, and 1% high and 13% for 53 coordination numbers. No formation energy or thermal conductivity was compared. Those cases had ε∞ from VASP's finite field at one k-point, so the index and κ with our DFT code's ε∞ haven't been compared with measurements.", "properties": {"density": {"bar": "met", "least_change_taken_as_resolved": "12%"}, "Young's modulus": {"bar": "missed, with an error in a change of 21% (23% among films), against a bar of 11% and 64% for predicting no change", "least_change_taken_as_resolved": "26%"}, "refractive index": {"bar": "missed, with an error in a change of 4.1% among films, against a bar of 3.5% and 19% for predicting no change", "least_change_taken_as_resolved": "7%"}, "dielectric constant κ": {"bar": "missed, with an error in a change of 37% (45% among films), against a bar of 15% and 90% for predicting no change", "least_change_taken_as_resolved": "57%"}, "mean bond length": {"bar": "missed, with an error in a change of 2.7% among films, against a bar of 2% and 22% for predicting no change", "least_change_taken_as_resolved": "4%"}, "mean coordination number": {"bar": "missed, with an error in a change of 13% (15% among films), against a bar of 10% and 69% for predicting no change", "least_change_taken_as_resolved": "17%"}}}, "atoms_in_the_cell": {"In": 30, "O": 61, "Si": 8}, "density_g_per_cm3": 6.06, "youngs_modulus_gpa": 90.99, "mean_coordination": 5.237, "mean_bond_length_angstrom": 2.071, "formation_energy_ev_per_atom": -2.045, "static_dielectric_constant": 13.75, "refractive_index": 2.056, "tauc_gap_ev": 2.329, "bulk_modulus_gpa": 83.68, "shear_modulus_gpa": 34.498, "electronic_dielectric_constant": 4.02, "hse06_gap_between_levels_at_gamma_ev": 2.189, "failures": [], "structure_from_the_learned_potential": {"cubic_cell_side_angstrom": 10.881, "positions_angstrom": {"In": [[8.955, 7.849, 4.014], [2.88, 5.255, 1.99], [1.786, 7.868, 3.939], [1.681, 2.097, 0.847], [10.31, 4.293, 9.438], [5.697, 2.451, 3.529], [2.431, 9.91, 10.774], [2.41, 8.52, 7.417], [9.98, 2.717, 6.66], [8.578, 10.041, 7.393], [6.478, 10.515, 1.739], [4.801, 2.253, 0.294], [3.699, 1.306, 6.535], [9.459, 10.233, 0.009], [1.838, 6.487, 10.115], [8.617, 6.66, 7.466], [5.01, 4.173, 8.338], [5.916, 9.688, 5.048], [0.373, 10.453, 2.621], [7.256, 4.67, 0.854], [7.719, 1.885, 9.716], [0.205, 5.603, 5.696], [10.409, 5.286, 2.179], [7.64, 4.888, 4.413], [3.584, 4.568, 5.017], [0.974, 2.591, 3.929], [5.455, 6.961, 3.223], [9.059, 2.378, 1.859], [8.688, 0.153, 4.411], [3.541, 10.633, 3.141]], "O": [[8.946, 0.252, 9.109], [9.355, 9.592, 2.928], [6.798, 0.511, 3.669], [4.018, 2.491, 4.77], [1.935, 4.422, 3.729], [4.257, 10.733, 7.924], [5.868, 7.267, 10.203], [1.768, 4.376, 6.554], [4.503, 9.661, 10.444], [8.149, 2.559, 7.672], [6.59, 6.297, 7.57], [8.633, 4.262, 2.642], [3.412, 7.04, 0.661], [4.816, 0.918, 1.992], [7.952, 9.236, 5.316], [10.067, 1.313, 3.386], [5.574, 4.693, 3.974], [5.58, 2.54, 7.112], [7.431, 2.826, 5.143], [7.478, 6.683, 3.162], [0.454, 2.651, 8.221], [10.846, 6.766, 3.658], [3.436, 6.554, 3.584], [8.194, 0.803, 0.867], [4.307, 7.844, 7.648], [1.929, 1.115, 2.765], [4.461, 5.394, 6.67], [8.932, 6.194, 5.41], [5.878, 0.897, 9.866], [8.906, 6.061, 0.714], [5.334, 9.118, 2.973], [10.362, 3.723, 4.932], [6.199, 3.569, 9.991], [1.437, 10.28, 7.247], [4.025, 10.511, 5.153], [1.608, 7.224, 5.924], [8.921, 3.376, 10.652], [1.117, 5.82, 1.065], [10.029, 0.486, 6.159], [6.584, 2.851, 1.675], [1.526, 1.436, 5.676], [1.552, 4.554, 9.304], [4.057, 5.468, 9.676], [10.542, 6.388, 9.592], [8.291, 7.634, 9.558], [2.987, 1.073, 10.582], [3.226, 2.844, 8.052], [1.868, 8.416, 9.437], [3.316, 3.452, 1.131], [0.51, 0.103, 0.548], [2.156, 9.241, 2.296], [9.686, 8.368, 7.306], [5.586, 7.551, 5.373], [9.79, 4.868, 7.49], [10.237, 8.397, 0.404], [5.443, 5.68, 1.254], [7.392, 9.204, 0.432], [0.166, 3.207, 1.73], [6.513, 9.459, 8.779], [0.841, 9.854, 4.665], [7.122, 0.49, 6.42]], "Si": [[5.163, 10.446, 9.195], [5.244, 6.849, 6.813], [0.77, 0.001, 5.941], [6.907, 8.428, 9.995], [1.803, 3.602, 7.982], [7.017, 2.114, 6.568], [9.528, 7.167, 10.577], [4.706, 6.383, 10.833]]}}, "structure_relaxed_by_dft": {"cubic_cell_side_angstrom": 10.837, "positions_angstrom": {"In": [[8.918, 7.825, 3.996], [2.899, 5.228, 1.961], [1.806, 7.858, 3.926], [1.646, 2.043, 0.776], [10.255, 4.276, 9.424], [5.688, 2.444, 3.524], [2.511, 9.734, 0.027], [2.514, 8.6, 7.386], [9.904, 2.739, 6.619], [8.572, 9.972, 7.353], [6.437, 10.447, 1.743], [4.765, 2.226, 0.295], [3.631, 1.273, 6.536], [9.418, 10.191, 0.007], [1.847, 6.465, 10.027], [8.62, 6.642, 7.434], [4.959, 4.146, 8.324], [5.875, 9.652, 5.067], [0.344, 10.427, 2.597], [7.194, 4.693, 0.866], [7.672, 1.872, 9.672], [0.244, 5.619, 5.668], [10.389, 5.286, 2.156], [7.637, 4.856, 4.393], [3.569, 4.521, 5.003], [0.944, 2.612, 3.88], [5.434, 6.945, 3.221], [9.02, 2.379, 1.811], [8.636, 0.173, 4.386], [3.503, 10.673, 3.184]], "O": [[8.891, 0.229, 9.065], [9.282, 9.568, 2.897], [6.74, 0.504, 3.679], [3.979, 2.431, 4.739], [1.921, 4.433, 3.709], [4.17, 10.597, 7.914], [5.96, 7.128, 10.176], [1.772, 4.352, 6.543], [4.599, 9.556, 10.456], [8.082, 2.543, 7.652], [6.604, 6.217, 7.536], [8.612, 4.259, 2.619], [3.407, 7.147, 0.623], [4.803, 0.922, 1.998], [7.913, 9.199, 5.294], [10.007, 1.338, 3.365], [5.558, 4.653, 3.981], [5.507, 2.524, 7.061], [7.419, 2.788, 5.132], [7.452, 6.651, 3.111], [0.42, 2.613, 8.183], [10.821, 6.771, 3.64], [3.426, 6.533, 3.559], [8.122, 0.797, 0.849], [4.353, 7.794, 7.67], [1.9, 1.134, 2.742], [4.445, 5.354, 6.652], [8.906, 6.176, 5.379], [5.823, 0.905, 9.763], [8.881, 6.027, 0.657], [5.297, 9.09, 2.993], [10.311, 3.755, 4.899], [6.145, 3.571, 9.959], [1.422, 10.288, 7.221], [3.941, 10.403, 5.193], [1.667, 7.232, 5.919], [8.857, 3.361, 10.606], [1.146, 5.848, 1.053], [9.959, 0.502, 6.127], [6.551, 2.86, 1.666], [1.494, 1.46, 5.634], [1.533, 4.498, 9.296], [3.998, 5.488, 9.638], [10.527, 6.378, 9.514], [8.315, 7.67, 9.486], [3.008, 0.949, 10.587], [3.192, 2.789, 8.065], [1.901, 8.409, 9.385], [3.258, 3.423, 1.074], [0.463, 0.14, 0.552], [2.165, 9.241, 2.272], [9.716, 8.324, 7.192], [5.577, 7.509, 5.364], [9.751, 4.836, 7.467], [10.24, 8.367, 0.42], [5.33, 5.653, 1.28], [7.378, 9.137, 0.458], [0.166, 3.214, 1.663], [6.501, 9.401, 8.729], [0.819, 9.831, 4.632], [7.037, 0.457, 6.425]], "Si": [[5.146, 10.367, 9.161], [5.256, 6.794, 6.803], [0.74, 0.025, 5.911], [6.895, 8.386, 9.959], [1.772, 3.556, 7.965], [6.956, 2.084, 6.551], [9.526, 7.158, 10.515], [4.673, 6.405, 10.788]]}}, "run_times": ["r²SCAN response to a field in our DFT code, 4 runs (96 to 99 atoms): 27 to 31 s each on one H100."]}